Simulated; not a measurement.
{"formula": "K4BiSc3O8", "space_group": "R-3m", "property": "spin–orbit splittings at the band edges", "method": {"name": "r²SCAN with spin–orbit coupling", "program": "dft", "known_error": "In our tests on 11 semiconductors with no atom heavier than tellurium, r²SCAN's split-off energies were typically 5% under the measured ones (in Carrier and Wei, arXiv:cond-mat/0403409), while its gaps are usually too narrow, and its spin splittings have had only one test against measurement (Sakano et al., arXiv:1205.3005)."}, "notes": ["The bands, and so the gap, were made self-consistent with spin–orbit coupling, with no atom moved.", "The crystal has an inversion, which with time reversal keeps every level twofold, so no band's spins are split.", "Coordinates of k are in the reciprocal axes of the conventional cell.", "The remaining notes are on the crystal's structure and ground state.", "With spin–orbit coupling a gap in r²SCAN is usually too narrow, so it needn't be nearer the real one than the gap without."], "values": {"r²SCAN_gap_without_the_coupling_eV": 2.83, "r²SCAN_gap_with_the_coupling_eV": 2.55, "valence_top_at": "near k = (0.37, 0.25, 0.5)", "conduction_bottom_at": "zone-boundary point k = (0, 0, 1.5)", "valence_spin_splitting_meV": 0, "valence_spin_splitting_coefficient_α_eV_Å": 0, "conduction_spin_splitting_meV": 0, "conduction_spin_splitting_coefficient_α_eV_Å": 0}, "structure": {"cell": {"a": 6.637, "c": 18.377}, "sites": [["K", "3a", 0, 0, 0], ["K", "9e", 0.5, 0, 0], ["Bi", "3b", 0, 0, 0.5], ["Sc", "9d", 0.5, 0, 0.5], ["O", "6c", 0, 0, 0.2265], ["O", "18h", 0.1542, 0.8458, 0.1056]], "relaxed_in": "r²SCAN", "starting_structure": "a calculated one from the Alexandria database"}, "ground_state": {"method": "r²SCAN", "program": "dft", "energy_above_hull_meV_per_atom": 62, "magnetic_order": "none"}, "notes_on_the_results": {"notes": ["Without the coupling, neither edge is a threefold level that lies clear of the other bands, so no split-off energy is given.", "The remaining notes are on the crystal's structure and ground state.", "Without spin–orbit coupling, a wide gap in r²SCAN of an oxide of Bi is typically within about 10% of the measured edge of absorption."]}, "run_times": {"this_property": ["r²SCAN+SOC single point with band energies (16 atoms, 50 k-points, with a search for the band edges over many further k-points): 6 s on 16 vCPUs (AMD EPYC)."]}}